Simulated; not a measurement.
{"material": "amorphous Zr₅₀Al₂₈Hf₁₆Nb₆ oxide", "nominal_atomic_percent": {"Al": 9.69, "Hf": 5.54, "Nb": 2.08, "O": 65.4, "Zr": 17.3}, "how_its_cells_were_made": "The learned potential PET-MAD-S 1.6 cooled 6 melts of about 101 atoms (starting temperature 3400 to 3900 K) at 75 to 86 K/ps, with its pressure corrected to DFT's, to 45% of their starting temperature, and then to 300 K in a few ps. VASP, in r²SCAN+rVV10 without spin, then relaxed each glass's atoms and volume at 0 K. Springs kept the hot anions from pairing. So fast a quench leaves more disorder than a real glass has, and the composition may really crystallise or unmix.", "cell": "Number 5 of 6. One cell's values scatter about the glass's.", "atoms_in_the_cell": {"Al": 9, "Hf": 6, "Nb": 3, "O": 67, "Zr": 17}, "structure": {"method": "A learned potential's quench, last relaxed in r²SCAN+rVV10 by our DFT code.", "cubic_cell_side_angstrom": 10.634, "positions_angstrom": {"Al": [[9.77, 1.78, 10.38], [2.45, 0.41, 6.38], [6.91, 5.57, 6.62], [4.79, 0.44, 4.88], [10.01, 2.54, 3.86], [6.44, 1.96, 0.19], [1.61, 2.1, 9.24], [5.42, 7.8, 8.77], [3.06, 6.16, 1.26]], "Hf": [[10.49, 9.59, 4.3], [7.31, 9.16, 6.65], [4.42, 3.07, 6.7], [10.04, 10.5, 7.55], [8.05, 2.58, 6.16], [8.0, 4.11, 9.55]], "Nb": [[6.85, 8.85, 3.51], [3.02, 3.09, 3.37], [5.14, 9.35, 0.94]], "O": [[2.04, 7.17, 2.39], [2.97, 2.69, 5.29], [0.31, 4.21, 7.76], [8.51, 9.82, 3.62], [10.56, 1.32, 8.82], [2.12, 4.74, 2.24], [5.82, 9.52, 7.94], [9.55, 2.7, 2.06], [9.98, 2.84, 5.66], [10.01, 7.64, 3.17], [8.13, 2.27, 4.12], [9.42, 8.94, 6.04], [9.74, 6.52, 8.5], [6.25, 10.08, 5.12], [3.15, 10.32, 4.81], [4.51, 7.39, 1.35], [1.02, 3.28, 3.85], [4.77, 1.72, 3.66], [3.19, 4.47, 7.59], [3.8, 7.25, 4.65], [6.97, 7.16, 7.56], [9.21, 8.35, 0.5], [9.9, 6.11, 5.29], [2.1, 3.79, 9.84], [4.49, 4.25, 3.55], [3.49, 9.99, 1.55], [8.03, 2.03, 10.0], [4.01, 7.57, 7.72], [2.07, 1.97, 7.45], [6.82, 2.0, 1.89], [0.7, 0.1, 5.96], [6.12, 2.68, 5.66], [1.65, 6.7, 7.69], [4.36, 0.95, 6.57], [7.12, 7.31, 2.42], [0.48, 8.9, 8.11], [7.02, 4.83, 2.43], [4.74, 2.52, 8.62], [9.89, 3.79, 10.18], [1.4, 9.07, 0.03], [0.26, 5.95, 0.57], [6.44, 8.08, 10.32], [1.14, 9.56, 2.64], [8.5, 9.34, 8.37], [2.56, 6.44, 10.14], [0.82, 2.08, 0.37], [4.18, 9.02, 9.8], [7.53, 4.85, 5.08], [5.3, 6.01, 9.4], [7.67, 4.17, 7.59], [5.23, 5.12, 6.43], [1.21, 8.02, 4.98], [5.5, 0.51, 10.48], [1.9, 5.28, 5.4], [2.64, 1.84, 2.11], [7.34, 7.68, 4.97], [10.28, 0.83, 3.57], [4.3, 4.9, 0.93], [5.03, 9.16, 3.12], [2.72, 0.85, 9.9], [6.86, 9.95, 1.73], [6.17, 3.69, 10.39], [7.85, 5.83, 10.46], [2.83, 9.97, 7.74], [8.25, 0.71, 6.77], [9.97, 5.06, 2.93], [9.71, 0.32, 0.81]], "Zr": [[0.34, 3.97, 1.39], [6.29, 3.21, 3.52], [10.57, 7.32, 6.75], [8.51, 0.78, 2.28], [0.28, 7.93, 1.3], [0.87, 6.09, 3.88], [3.51, 6.25, 6.36], [4.15, 4.39, 9.58], [6.08, 6.01, 0.91], [3.03, 8.69, 3.54], [8.37, 7.71, 9.57], [2.34, 8.36, 8.9], [0.87, 5.4, 9.23], [1.7, 0.3, 1.04], [1.2, 3.48, 6.21], [4.41, 0.3, 8.67], [8.33, 6.05, 3.66]]}}, "density": {"method": "The volume that VASP's r²SCAN+rVV10 gave after the learned potential's quench.", "known_error": "It was 4% from the measured density (root mean square) in 45 oxide glasses and dense films.", "g_per_cm3": 5.82}, "thermal_conductivity": {"method": "Calculated by the harmonic theory of Allen and Feldman, in r²SCAN+rVV10 without spin, by our plane-wave PAW DFT code. That relaxed the cell's atoms again at its volume, to 0.003 eV/Å, and found its force constants by perturbation theory, at 500 eV and Γ. They were interpolated to 4×4×4 wavevectors, with the long-ranged forces of the Born charges. A mode's diffusivity sums its couplings to the others by the heat flux, and we gave that sum's delta function a Gaussian's standard deviation of 1.2 meV, which is four spacings of the lower half of the modes. The modes have Bose–Einstein statistics, and the structure is frozen at every temperature. Anharmonicity, the long free paths of sound waves, any electrons' heat and a film's interfaces are left out.", "known_error": "It usually reads low, and it failed its check on films. For about 55 bulk oxide glasses at room temperature, it gave a median 0.8 of the measured value, and 0.65 to 1.1 for eight in ten. About a quarter of those were measured as diffusivities, which we multiplied by our own heat capacities. For 19 oxide and nitride films the median was 0.8 too, but that range was 0.5 to 1.6, and it predicted the changes between one laboratory's films no better than assuming none. In–Zn and In–Ga–Zn oxides read 0.45 to 0.75, and no oxide of Hf or Zr could be checked. Other temperatures are nearly unchecked, and the cold values can be much lower still, as Si₃N₄'s was at 100 K.", "at_300_k_w_per_m_k": 1.03, "along_x_y_and_z_at_300_k_w_per_m_k": [1.05, 0.976, 1.06], "by_temperature_w_per_m_k": {"100 K": 0.461, "150 K": 0.673, "200 K": 0.831, "250 K": 0.946, "300 K": 1.03, "400 K": 1.13, "500 K": 1.19, "600 K": 1.23}}, "dielectric_response": {"method": "Perturbation theory in r²SCAN+rVV10 by our DFT code, on a shifted 2×2×2 mesh, with the ions' part from the harmonic modes at Γ. One soft mode can dominate that part in a cell.", "known_error": "These weren't themselves checked against measurements. In 356 oxide cells both constants were a median 2% above those of a method in VASP, whose static constant erred by about 25% against measured oxides. That one was 1.6 to 1.8 times too high for five of nine films with much La or Zr, and only 0.4 to 0.6 of the four highest measured constants, those of Nb₂O₅, SrTa₂O₆, LaLuO₃ and a bismuth borate.", "electronic_dielectric_constant": 4.38, "static_dielectric_constant": 20.6, "mean_born_charges_e": {"Al": 3.12, "Hf": 4.96, "Nb": 5.86, "O": -2.43, "Zr": 5.13}}, "run_times": ["r²SCAN+rVV10 relaxation, perturbation theory with a field and Allen–Feldman sums in our DFT code (102 atoms): 544 s on 16 vCPUs (AMD EPYC)."]}